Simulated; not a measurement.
{"formula": "MnB2", "space_group": "P6/mmm", "property": "the elastic constants, and the bulk, shear and Young's moduli, in a hybrid", "method": {"name": "small strains in a hybrid, starting from the crystal as relaxed in PBE0", "program": "dft", "run_in": "PBE0", "by_quantity": ["bulk modulus: PBE0, Hill's mean"], "in_general": "The crystal is strained slightly along each independent direction, in the hybrid that relaxed it and its own magnetic order. Each cell's atoms are relaxed on a coarse k-mesh, and r²SCAN's change of stress on a fine one corrects for that, except in a magnetic or correlated insulator, or where a strain nearly closes r²SCAN's gap. The moduli are Hill's means at 0 K. The DFT code relaxes the crystal and each strained cell's atoms, and gives the stresses. Our own scripts combine them and fit the constants.", "caveats": ["The DFT code strained the relaxed crystal in PBE0. Its largest moment is 3.52 μB. Its stresses are corrected for a coarse k-mesh by runs of r²SCAN.", "Those differ slightly, which adds to the error of any difference between the runs, and can by itself fail a check."]}, "caution": "Some of these results are doubtful; see the notes after them.", "values": {"bulk_modulus_in_GPa": 174, "shear_modulus_in_GPa": 163, "Young's_modulus_in_GPa": 373}, "structure": {"cell": {"a": 3.029, "c": 3.12}, "sites": [["Mn", "1a", 0, 0, 0], ["B", "2d", "1/3", "2/3", 0.5]], "relaxed_in": "PBE0", "starting_structure": "a measured one from the Crystallography Open Database"}, "notes_on_the_results": {"notes": ["The DFT code strained the relaxed crystal in PBE0. Its largest moment is 3.52 μB. Its stresses are corrected for a coarse k-mesh by runs of r²SCAN. r²SCAN has next to no gap there, so that correction is rough. With unscreened exchange a metal's shear constants may be further off. HSE06 is poor for d metals. In a magnetic alloy or element, PBE0 has several states of the d orbitals, and one of lower symmetry may lie below this one. In our tests in HSE06 one did in four of eight such metals, by 0.04 to 0.21 eV per atom.", "Elastic constants in GPa (atoms relaxed under strains of about 2%, x along a and y in the plane of a and b): C₁₁ = 524, C₁₂ = 95.1, C₁₃ = 25.9, C₃₃ = 300, C₄₄ = 119.", "A polycrystal, by Hill's mean: bulk modulus 174 GPa, shear modulus 163 GPa, Young's modulus 373 GPa, Poisson's ratio 0.14.", "With 405 k-points on the coarse mesh in place of 256, the bulk and shear moduli are 169 and 156 GPa, and single strains' stiffnesses move by up to 14%.", "Held at the hybrid's lattice and not its own, and with its atoms relaxed, r²SCAN gives a bulk modulus of 160 GPa and a shear modulus of 143 GPa."], "on_the_method": {"caveats": ["With 405 k-points on the coarse mesh in place of 256, the bulk and shear moduli are 169 and 156 GPa, and single strains' stiffnesses move by up to 14%.", "r²SCAN has next to no gap there, so that correction is rough. With unscreened exchange a metal's shear constants may be further off. HSE06 is poor for d metals. In a magnetic alloy or element, PBE0 has several states of the d orbitals, and one of lower symmetry may lie below this one. In our tests in HSE06 one did in four of eight such metals, by 0.04 to 0.21 eV per atom."]}}, "run_times": {"this_calculation": ["r²SCAN relaxation in a fixed cell for the elastic constants, 5 runs (6 atoms, 5,324 k-points, spin-polarised): from 5 s (1 step) to 97 s (3 steps) on 16 vCPUs, summing to 3.0 min.", "PBE0 relaxation in a fixed cell for the elastic constants, 5 runs (6 atoms, 256 k-points, spin-polarised): from 24 s (1 step) to 2.3 min (3 steps) on 16 vCPUs, summing to 5.1 min.", "r²SCAN single point for the elastic constants, 9 runs (6 atoms, spin-polarised): from 4 s (256 k-points) to 7 s (405 k-points) on 4 vCPUs (AMD EPYC), summing to 47 s.", "r²SCAN single point for the elastic constants, 5 runs (6 atoms, 5,324 k-points, spin-polarised): 8 to 26 s each on 16 vCPUs, summing to 68 s.", "PBE0 single point for the elastic constants, 4 runs (6 atoms, 405 k-points, spin-polarised): 10 to 21 s each on 16 vCPUs, summing to 62 s.", "Together these used 2.8 vCPU-hours."]}}